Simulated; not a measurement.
{"material": "amorphous SiO₂/largely crystalline HfO₂ with an oxide layer of 75% Gd and 25% B", "family": "dipole layers between amorphous silica and largely crystalline hafnia", "design": {"dopant": "B", "codopant": "Gd", "share": 75}, "added_cations_1e14_per_cm2": {"B": 1.81, "Gd": 5.44}, "method": "Learned potentials made this structure. NEP89 quenched the two films, and PET-MAD relaxed them, and then, with every mass set to 25 u, melted the middle of the stack at 5000 K, held it at 3200 K for 4.5 ps, cooled it to 1400 K in 9 ps and then to 100 K, and relaxed it. r²SCAN in VASP at 420 eV (PAW, Γ point, dipole correction) then relaxed it for up to 12 steps, towards 0.12 eV/Å. Atoms tagged 0 stayed where the potentials put them, and those tagged 2 moved as one body. A threshold shift is the vacuum step of a blank, which is the same stack with a layer of HfO₂, less this stack's. The learned potential is poor for open 4f shells, so it melted Y in place of Gd, and only the DFT relaxation tells the two apart. There Gd is trivalent, with its 4f electrons held in the core, so their levels are left out of the gap. Our DFT code has no PAW file of Eu, Gd or Yb with 4f in the core, so VASP calculated these cells. The undoped ones are our DFT code's.", "check_against_measurements": "This method missed its check: for six elements, differences between mean shifts were 0.32 V off, where 0.25 was allowed and predicting no change gives 0.44. That supports a large change's direction, and not its size. The other quantities are unchecked. No measured shift was compared for B. Measured with Gd alone, in other stacks: about −0.35 V from a cap of unknown dose, though +0.11 V without the gate's silicon overlayer (Caraveo-Frescas et al., Applied Physics Letters, 2012).", "limits": "There is no silicon channel, gate metal or fixed charge, and the layer was put at the interface by hand. The potentials have no explicit long-range electrostatics. PET-MAD's energies favour large dipoles more than r²SCAN's do, so it probably exaggerates differences between layers. The slab's free faces can set its gap. The melt's height is fixed by an assumed volume for each oxide, which the added thickness mostly repeats.", "note": "This is one small glass. Its step scatters from glass to glass by 0.6 to 1.2 V, depending on the layer, so only the mean of many is a prediction. A state's shares are of its weight inside VASP's PAW spheres, and another division would give other shares.", "zero_of_the_shifts": "The blank only adds HfO₂ to HfO₂, which should shift nothing, yet its vacuum step lies 0.26 ± 0.05 V from that of the stack with no layer, for an unknown cause. So the zero of these shifts is unsure by about that much, and those from the blank were mostly more negative than the measured ones.", "threshold_shift_of_all_cells_V": {"mean": -0.361, "standard_error": 0.087, "cells": 128, "mean_from_the_stack_with_no_layer": -0.096}, "r2SCAN": {"vacuum_step_hafnia_less_silica_eV": -1.934, "slab_gap_eV": 4.014, "highest_filled_state_shares": {"O": 0.96, "Si": 0.0, "Hf": 0.0, "Gd": 0.03, "B": 0.0}, "lowest_empty_state_shares": {"O": 0.14, "Si": 0.0, "Hf": 0.86, "Gd": 0.0, "B": 0.0}, "threshold_shift_V": 0.983, "largest_force_left_eV_per_angstrom": 0.293, "dopants": {"B": {"effective_coordination_number": 2.93, "oxygen_bond_angstrom": 1.376, "share_of_its_oxygens_on_Si": 0.0, "share_of_its_oxygens_on_Hf": 0.67}, "Gd": {"effective_coordination_number": 5.01, "oxygen_bond_angstrom": 2.268, "share_of_its_oxygens_on_Si": 0.29, "share_of_its_oxygens_on_Hf": 0.58}}, "Si_O_Si_bridges": 45, "oxygens_on_one_Si": 6, "O_O_bonds": 0}, "structure_from_the_learned_potentials": {"cell_angstrom": [10.5, 10.5, 29.0], "elements": "O O O O Si O O Si O O O Si O O Si O O Si O O O O O O O O O O Si O Si O Si O O Si O Si O O O O Si O Si O O Si O O Si Si Si O O Si O O O O O Si Si O Si Si O Si Si Si O O O O O O O O O O Hf Hf Hf Hf Hf O Hf O O Hf Hf O O O O O O O O Hf O O O Hf Hf O Hf O O Hf Hf O Hf O O Hf O O O O O O Hf O O Hf Hf Hf O O Hf Hf Hf O Hf O O O O O O O O O O O O O Gd Gd O O O Gd Gd B Gd O Gd O O O B O", "tags": "01000010101100001000110010110110011101110110101010101000111111100011011021212121222121112212122222112212122111122221211112211211211122221111122111111111111111111111", "positions_angstrom": [[1.927, 1.31, 7.581], [9.464, 0.307, 11.607], [3.949, 4.829, 5.81], [0.362, 1.265, 5.46], [1.901, 1.433, 5.948], [4.692, 8.739, 5.326], [8.061, 8.823, 12.387], [2.369, 4.428, 5.94], [1.248, 1.482, 11.967], [0.579, 6.617, 7.384], [0.578, 6.802, 11.681], [6.922, 7.857, 13.085], [9.398, 4.539, 7.161], [5.057, 4.369, 8.011], [8.849, 8.543, 6.006], [2.846, 0.21, 5.434], [1.161, 9.316, 12.232], [0.757, 1.27, 8.698], [10.086, 7.746, 5.284], [2.122, 8.178, 5.805], [8.132, 9.581, 9.765], [8.388, 5.334, 11.811], [7.41, 8.107, 5.373], [7.438, 3.297, 8.386], [5.331, 2.996, 10.278], [5.612, 6.641, 6.62], [4.761, 7.947, 9.532], [2.331, 7.486, 9.87], [5.364, 5.053, 6.58], [0.487, 3.965, 12.198], [4.192, 2.953, 11.489], [6.166, 9.104, 7.444], [8.04, 3.655, 6.909], [2.757, 3.382, 10.854], [0.352, 5.461, 9.49], [8.825, 8.253, 9.168], [9.86, 1.13, 7.893], [1.546, 7.772, 12.627], [4.231, 1.34, 11.725], [0.611, 2.609, 9.663], [2.357, 2.89, 5.386], [8.076, 6.995, 9.774], [7.337, 6.106, 10.905], [6.804, 4.389, 6.099], [1.216, 2.948, 11.19], [1.598, 4.3, 7.396], [4.125, 9.428, 11.403], [5.981, 8.136, 6.136], [6.63, 0.294, 11.529], [1.528, 5.65, 5.185], [5.078, 0.192, 11.006], [9.491, 1.085, 6.306], [6.088, 3.89, 9.171], [8.904, 10.156, 5.854], [3.611, 9.394, 7.632], [0.962, 7.053, 5.867], [4.319, 3.638, 12.932], [10.365, 8.156, 9.632], [5.738, 8.642, 13.807], [0.962, 0.073, 9.8], [6.413, 5.203, 9.993], [8.058, 10.041, 11.329], [3.64, 8.013, 10.758], [8.875, 8.168, 7.58], [4.966, 9.235, 8.523], [0.256, 5.11, 7.899], [6.326, 6.983, 11.843], [0.812, 6.934, 10.046], [3.306, 9.262, 6.032], [0.582, 0.124, 11.407], [5.175, 0.091, 9.381], [8.444, 2.309, 6.086], [2.565, 6.576, 23.753], [9.181, 9.624, 16.412], [2.561, 1.327, 23.756], [4.189, 2.765, 17.953], [6.063, 9.016, 23.811], [1.09, 2.831, 17.72], [4.31, 1.366, 21.801], [9.664, 7.966, 20.052], [9.564, 5.205, 22.281], [4.313, 2.62, 23.385], [0.814, 7.868, 23.383], [6.01, 3.887, 17.911], [7.812, 7.869, 23.383], [4.701, 1.314, 15.154], [0.806, 6.778, 19.682], [9.565, 0.23, 20.168], [7.812, 1.369, 21.8], [0.814, 2.618, 23.384], [0.832, 1.622, 19.663], [2.564, 9.017, 23.815], [7.951, 8.138, 18.296], [0.815, 4.09, 21.995], [0.809, 1.368, 21.799], [2.564, 3.768, 23.813], [9.562, 6.573, 23.753], [7.81, 6.619, 21.798], [4.464, 5.332, 18.161], [2.435, 9.427, 18.22], [6.062, 6.576, 23.753], [9.564, 3.764, 23.806], [2.756, 7.868, 19.442], [2.566, 10.455, 22.286], [9.625, 9.367, 18.595], [6.063, 1.327, 23.756], [6.063, 5.205, 22.282], [7.866, 0.251, 18.261], [9.507, 5.465, 19.986], [7.811, 6.622, 19.68], [4.256, 1.5, 19.607], [7.813, 9.342, 21.995], [6.063, 10.456, 22.286], [9.564, 9.013, 23.806], [6.064, 3.767, 23.81], [7.854, 1.726, 19.708], [4.311, 6.617, 21.796], [10.005, 2.338, 16.101], [7.838, 6.965, 14.102], [2.573, 0.192, 20.083], [6.127, 5.461, 20.214], [4.313, 4.09, 21.996], [4.313, 7.867, 23.383], [6.079, 2.755, 19.625], [2.53, 2.732, 19.838], [7.814, 2.62, 23.384], [6.187, 9.453, 18.456], [8.528, 1.048, 16.441], [4.313, 9.34, 21.996], [2.59, 5.408, 20.131], [2.668, 4.186, 18.274], [4.363, 6.553, 19.748], [9.565, 10.455, 22.284], [0.817, 9.341, 21.997], [2.564, 5.205, 22.283], [7.813, 4.092, 21.994], [0.771, 0.18, 18.194], [6.063, 0.266, 20.133], [0.675, 8.098, 17.997], [4.325, 10.396, 18.157], [9.614, 2.732, 19.592], [9.564, 1.323, 23.756], [0.812, 6.616, 21.799], [7.797, 2.696, 17.685], [1.115, 7.198, 14.064], [9.788, 5.956, 16.016], [3.093, 7.415, 12.227], [5.818, 7.923, 19.611], [1.414, 6.699, 16.206], [4.59, 9.571, 15.279], [2.874, 8.64, 16.427], [7.05, 1.334, 15.245], [1.845, 2.024, 15.564], [8.17, 7.547, 16.119], [9.89, 5.524, 13.182], [0.882, 2.336, 16.397], [9.534, 4.295, 17.79], [7.532, 5.431, 17.942], [3.52, 3.257, 14.907], [2.628, 4.809, 16.234], [6.133, 8.875, 16.565], [0.971, 5.468, 18.169], [5.854, 1.987, 15.425], [5.754, 3.299, 15.896]]}, "structure_after_r2SCAN": {"cell_angstrom": [10.5, 10.5, 29.0], "elements": "O O O O Si O O Si O O O Si O O Si O O Si O O O O O O O O O O Si O Si O Si O O Si O Si O O O O Si O Si O O Si O O Si Si Si O O Si O O O O O Si Si O Si Si O Si Si Si O O O O O O O O O O Hf Hf Hf Hf Hf O Hf O O Hf Hf O O O O O O O O Hf O O O Hf Hf O Hf O O Hf Hf O Hf O O Hf O O O O O O Hf O O Hf Hf Hf O O Hf Hf Hf O Hf O O O O O O O O O O O O O Gd Gd O O O Gd Gd B Gd O Gd O O O B O", "tags": "01000010101100001000110010110110011101110110101010101000111111100011011021212121222121112212122222112212122111122221211112211211211122221111122111111111111111111111", "positions_angstrom": [[1.927, 1.31, 7.581], [9.504, 0.166, 11.511], [3.949, 4.829, 5.81], [0.362, 1.265, 5.46], [1.901, 1.433, 5.948], [4.692, 8.739, 5.326], [8.302, 8.729, 12.58], [2.369, 4.428, 5.94], [1.325, 1.302, 11.919], [0.579, 6.617, 7.384], [0.723, 6.678, 11.747], [7.261, 7.585, 13.158], [9.398, 4.539, 7.161], [5.057, 4.369, 8.011], [8.849, 8.543, 6.006], [2.846, 0.21, 5.434], [1.24, 9.204, 12.092], [0.757, 1.27, 8.698], [10.086, 7.746, 5.284], [2.122, 8.178, 5.805], [7.99, 9.243, 9.901], [8.648, 5.156, 11.658], [7.41, 8.107, 5.373], [7.438, 3.297, 8.386], [5.296, 2.706, 10.04], [5.612, 6.641, 6.62], [4.771, 7.902, 9.494], [2.296, 7.516, 9.848], [5.364, 5.053, 6.58], [0.643, 3.773, 12.244], [4.357, 2.837, 11.381], [6.166, 9.104, 7.444], [8.04, 3.655, 6.909], [2.867, 3.235, 10.9], [0.398, 5.406, 9.496], [8.747, 8.028, 9.157], [9.86, 1.13, 7.893], [1.692, 7.734, 12.602], [4.39, 1.268, 11.833], [0.668, 2.556, 9.704], [2.357, 2.89, 5.386], [8.027, 6.641, 9.506], [7.489, 5.86, 10.836], [6.804, 4.389, 6.099], [1.34, 2.785, 11.21], [1.598, 4.3, 7.396], [4.115, 9.356, 11.406], [5.981, 8.136, 6.136], [6.669, 0.042, 11.671], [1.528, 5.65, 5.185], [5.141, 0.077, 11.071], [9.491, 1.085, 6.306], [6.069, 3.791, 9.142], [8.904, 10.156, 5.854], [3.611, 9.394, 7.632], [0.962, 7.053, 5.867], [4.786, 3.703, 12.646], [10.24, 7.995, 9.774], [6.017, 8.219, 13.917], [0.963, -0.011, 9.701], [6.36, 4.912, 10.235], [8.116, 9.835, 11.41], [3.652, 7.956, 10.703], [8.875, 8.168, 7.58], [4.966, 9.235, 8.523], [0.256, 5.11, 7.899], [6.676, 6.849, 11.839], [0.821, 6.86, 10.097], [3.306, 9.262, 6.032], [0.622, -0.006, 11.305], [5.227, 0.034, 9.444], [8.444, 2.309, 6.086], [3.728, 6.578, 23.491], [10.398, 9.733, 16.176], [3.724, 1.328, 23.494], [5.337, 2.772, 17.699], [7.226, 9.018, 23.549], [2.273, 2.822, 17.546], [5.473, 1.368, 21.539], [10.76, 7.974, 19.789], [10.727, 5.207, 22.019], [5.476, 2.621, 23.123], [1.978, 7.87, 23.121], [7.159, 3.908, 17.694], [8.975, 7.871, 23.121], [6.002, 1.461, 14.828], [1.918, 6.785, 19.448], [10.716, 0.223, 19.933], [8.976, 1.371, 21.538], [1.977, 2.62, 23.122], [1.992, 1.633, 19.434], [3.727, 9.018, 23.553], [9.095, 8.139, 17.97], [1.978, 4.092, 21.733], [1.972, 1.369, 21.537], [3.727, 3.769, 23.551], [10.725, 6.575, 23.491], [8.974, 6.62, 21.536], [5.602, 5.331, 17.931], [3.548, 9.419, 18.06], [7.225, 6.577, 23.491], [10.727, 3.766, 23.544], [3.879, 7.853, 19.245], [3.729, 10.457, 22.024], [10.76, 9.392, 18.35], [7.226, 1.328, 23.494], [7.226, 5.207, 22.02], [9.051, 0.268, 18.022], [10.654, 5.483, 19.75], [8.94, 6.642, 19.408], [5.413, 1.516, 19.348], [8.976, 9.343, 21.733], [7.226, 10.457, 22.024], [10.727, 9.015, 23.544], [7.227, 3.769, 23.548], [9.003, 1.719, 19.469], [5.474, 6.618, 21.534], [11.201, 2.32, 15.933], [8.286, 6.711, 14.102], [3.742, 0.197, 19.85], [7.254, 5.496, 19.993], [5.476, 4.091, 21.734], [5.476, 7.869, 23.121], [7.219, 2.747, 19.396], [3.709, 2.725, 19.619], [8.977, 2.621, 23.122], [7.366, 9.499, 18.158], [9.676, 1.106, 16.185], [5.476, 9.341, 21.734], [3.749, 5.396, 19.887], [3.812, 4.208, 18.062], [5.508, 6.56, 19.505], [10.728, 10.456, 22.022], [1.98, 9.343, 21.735], [3.727, 5.206, 22.021], [8.976, 4.093, 21.732], [1.921, 0.185, 17.996], [7.227, 0.249, 19.861], [1.794, 8.109, 17.799], [5.46, 10.386, 17.888], [10.764, 2.706, 19.372], [10.727, 1.324, 23.494], [1.975, 6.618, 21.537], [8.913, 2.676, 17.457], [1.34, 7.4, 14.12], [10.739, 5.904, 15.919], [3.204, 7.265, 12.151], [6.943, 7.908, 19.215], [2.462, 6.717, 15.982], [5.526, 9.768, 15.216], [3.898, 8.679, 16.268], [8.364, 1.603, 14.874], [3.061, 1.943, 15.436], [9.396, 7.742, 15.744], [10.068, 5.311, 13.174], [2.074, 2.293, 16.236], [10.654, 4.305, 17.539], [8.635, 5.38, 17.817], [4.651, 3.306, 14.745], [3.697, 4.832, 16.051], [7.41, 9.232, 16.208], [2.112, 5.486, 17.949], [7.132, 2.16, 15.112], [6.971, 3.443, 15.667]]}, "run_times": ["melt and quench of 2 cells with the learned potential PET-MAD, 64 runs (164 atoms): 2,567 to 9,556 s each on 4 vCPUs (AMD EPYC, Intel Xeon).", "r²SCAN relaxation in VASP, 128 runs (164 atoms): 756 to 5,720 s each on 16 vCPUs (AMD EPYC, Intel Xeon).", "HSE06 single point in VASP, 4 runs (164 atoms): 1,456 to 2,248 s each on 16 vCPUs (AMD EPYC, Intel Xeon)."]}